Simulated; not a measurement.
{"formula": "Ba2SeS", "space_group": "R-3m", "property": "point defect", "of": {"defect": "S on Se's site"}, "method": {"name": "DD-RSH-CAM supercell at one k-point, with the atoms held where r²SCAN+rVV10 left them after a search in PBEsol, and corrected for its size", "program": "VASP 6.6.1, with our DFT code for the band gap and the permittivities, and pydefect 0.10.1 for the correction"}, "notes": ["Charges from +2 to −2 were calculated, in a supercell of 48 atoms whose images lie 12.2 Å apart. There, at one mean-value k-point, away from Γ, VASP relaxed 16 defect structures with PBEsol, and then, with r²SCAN+rVV10, the best at each charge that the defect held. A relaxation stops, often at its first step in the second functional, once it is predicted to gain under 4 meV more in the first or 8 meV in the second, and that gain is counted. One that runs out of steps may have up to 50 meV left. The size correction (after Kumagai and Oba) uses a static permittivity of 12.3 to 12.4 by axis.", "An electron that might trap itself beside it wasn't sought. Only the nearest neighbours are listed, so longer bonds may be left out.", "The remaining notes are on the crystal's structure and ground state.", "The gap in r²SCAN+rVV10 is typically 20 to 30% too narrow, by our tests."], "caution": "Some of these results are doubtful; see the notes after them.", "values": {"host_band_gap_eV": 3.59, "stable_charges": [2, 0], "transition_levels": [{"charges": "+2/0", "above_valence_band_eV": 0.15, "below_conduction_band_eV": 3.44}]}, "structure": {"cell": {"a": 4.595, "c": 22.526}, "sites": [["Ba", "6c", 0, 0, 0.2473], ["Se", "3a", 0, 0, 0], ["S", "3b", 0, 0, 0.5]], "relaxed_in": "r²SCAN+rVV10", "starting_structure": "a calculated one from the Alexandria database"}, "ground_state": {"method": "r²SCAN+rVV10", "program": "our DFT code", "energy_above_hull_meV_per_atom": 4, "magnetic_order": "none"}, "notes_on_the_results": {"notes": ["VASP then ran DD-RSH-CAM on three of the defect's structures and on the perfect cell, with the atoms held. Those are the states that were stable in r²SCAN or might become so, and the hybrid hasn't tested any other charge. The valence-band top is the perfect cell's highest level, moved by r²SCAN's step from its k-point to the true top, and the gap of 3.6 eV is DD-RSH-CAM's by our DFT code. DD-RSH-CAM's share of exact exchange falls from 100% at short range to 22% at long range, which is the inverse of the crystal's electronic permittivity, and is half way between at 0.4 Å.", "As the Fermi level rises through the gap, the defect's charge goes from +2 to 0. (+2/0) lies 0.15 eV above the valence-band top and 3.44 eV below the conduction-band bottom. It takes more than one electron at once (negative U), and there the charge +1 lies 0.11 eV higher. No negative state was found to be stable in the gap.", "Counting from the valence-band top, the study from r²SCAN+rVV10's energies, in HSE06's gap of 2.9 eV, has (+1/0) at 0.01 eV. That puts (+1/0) 2.89 eV below HSE06's conduction-band bottom. That study's energy at a charge of +1 isn't plain r²SCAN's, whose self-interaction tends to spread a carrier. The trapped hole's energy is taken from its orbital, as calculated in the same structure without that carrier.", "At a charge of 0, it has 6 Ba at 3.23 Å, where Se had 6 Ba at 3.29 Å. At a charge of +2, it has 6 Ba at 3.21 to 3.27 Å, where Se had 6 Ba at 3.29 Å, and 2 S atoms have moved 1.2 Å off their sites, and two S have formed a bond of 2.14 Å.", "That near the valence-band top, and at so high a charge, (+2/0) may not lie in the gap at all, given the error of the correction for the cell's size."], "on_the_method": {"known_error": "This sort of defect wasn't checked systematically, but donors' levels deeper than 0.1 eV were 0.4 eV from measured ones on average, and anion vacancies' 0.2 eV."}}, "run_times": {"this_property": ["Our DFT code, r²SCAN DFPT permittivity and Born charges with their ground state (4 atoms, 108 k-points, further k-points of its own for the field's response): 26 s on 4 vCPUs (AMD EPYC).", "Our DFT code, RPA@r²SCAN dielectric matrix at one q-point with its ground state (4 atoms, 4 k-points, 1,232 empty bands, 150 eV screening cutoff): 16 s on 16 vCPUs (Intel Xeon).", "Our DFT code, DD-RSH-CAM single point (4 atoms, 64 k-points): 12 s on 16 vCPUs (AMD EPYC).", "Our DFT code, r²SCAN single point, 2 runs (4 atoms): 4 s (64 k-points) and 5 s (256 k-points) on 4 vCPUs (AMD EPYC).", "Our DFT code, r²SCAN single point with band energies, 2 runs (4 atoms, 64 k-points): 5 s (bands at 9 k-points) and 6 s (bands at 48 k-points) on 4 vCPUs (AMD EPYC).", "Our DFT code, HSE06 single point (4 atoms, 64 k-points): 10 s on 16 vCPUs (Intel Xeon).", "Our DFT code, r²SCAN single point with band energies (4 atoms, 196 k-points, bands at 4 k-points): 10 s on 4 vCPUs (Intel Xeon).", "Our DFT code, r²SCAN DFPT Γ-point phonons, permittivity and Born charges with their ground state (4 atoms, 108 k-points, further k-points of its own for the field's response): 57 s on 4 vCPUs (Intel Xeon).", "pydefect, finite-size charge corrections, 19 runs: 2 to 3 s each on 4 vCPUs (AMD EPYC), summing to 39 s.", "Its runs, timed or not, include those on the perfect crystal, and the semilocal search for the defect's structures."]}}